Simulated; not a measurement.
{"formula": "BaCoOS", "space_group": "Cmcm", "property": "infrared spectrum", "method": {"name": "r²SCAN, from the harmonic vibrations at Γ and the Born charges, with those charges from Berry phases, and with the electronic permittivity in HSE06", "program": "dft", "known_error": "In our tests of r²SCAN on 200 measured infrared and Raman lines of 41 crystals, half of the frequencies were within 1.6% and nine in ten within 7%, soft ones worst, but no intensity was compared with a measurement; none of those tests was on a magnet."}, "notes": ["In our tests HSE06's electronic permittivity was 5% below the measured one in MnO, and 7 to 25% below PBEsol+U's in four oxides.", "By symmetry, the optical modes are 3Ag + 3B1g + 3B3g, seen in Raman spectra alone; 4B1u + 4B2u + 3B3u, seen in infrared spectra alone; and Au, seen in neither.", "Only a few kinds of bond are examined in naming a mode's motion, so it may also stretch others.", "The magnetic order has less symmetry than the atoms, and the modes are averaged over its domains, so any splitting that it causes is left out.", "The lines are at their harmonic, transverse frequencies. Stability away from Γ wasn't calculated. Intensities are areas, averaged over directions and for a mole of the formula as it's written. A relative one has the largest as 100, and is null where symmetry forbids the line. Brackets give the direction of the field that is absorbed. Only the main shares of the kinetic energy are given.", "The remaining notes are on the crystal's structure and ground state.", "r²SCAN can choose the wrong magnetic order, or give one to a crystal that really has none.", "r²SCAN puts the magnetic metals Cr, Fe and Co too low in energy beside many of their compounds, so this crystal's energy above the hull may be too high."], "caution": "The crystal's structure or ground state is in some doubt; see the notes after the results.", "structure": {"cell": {"a": 3.961, "b": 12.708, "c": 6.089}, "sites": [["Ba", "4c", 0, 0.386, 0.25], ["Co", "4c", 0, 0.0939, 0.25], ["O", "4a", 0, 0, 0], ["S", "4c", 0, 0.6874, 0.25]], "relaxed_in": "r²SCAN", "starting_structure": "a calculated one from the Materials Project"}, "values": {"infrared_active_lines": 11, "strongest_line_cm-1": 467, "its_intensity_km_per_mol": 860, "total_intensity_km_per_mol": 2272, "highest_polar_longitudinal_frequency_cm-1": 644, "lines": [{"frequency_cm-1": 72, "symmetry": "B1g", "relative_intensity": null, "raman_active": true, "kinetic_energy": "Ba 96%"}, {"frequency_cm-1": 83, "symmetry": "B3g", "relative_intensity": null, "raman_active": true, "kinetic_energy": "Ba 87%"}, {"frequency_cm-1": 92, "symmetry": "Ag", "relative_intensity": null, "raman_active": true, "kinetic_energy": "Ba 92%"}, {"frequency_cm-1": 99, "symmetry": "B1u (∥ c)", "relative_intensity": 4, "raman_active": false, "kinetic_energy": "O 38%, Co 36%, Ba 22%"}, {"frequency_cm-1": 116, "symmetry": "B3u (∥ a)", "relative_intensity": 10, "raman_active": false, "kinetic_energy": "Ba 44%, Co 35%, S 16%"}, {"frequency_cm-1": 129, "symmetry": "B1g", "relative_intensity": null, "raman_active": true, "kinetic_energy": "Co 70%, S 26%"}, {"frequency_cm-1": 132, "symmetry": "B2u (∥ b)", "relative_intensity": 17, "raman_active": false, "kinetic_energy": "Ba 44%, Co 31%, S 17%"}, {"frequency_cm-1": 162, "symmetry": "B1u (∥ c)", "relative_intensity": 2, "raman_active": false, "kinetic_energy": "O 39%, S 29%, Ba 18%"}, {"frequency_cm-1": 182, "symmetry": "Au", "relative_intensity": null, "raman_active": false, "kinetic_energy": "O 100%"}, {"frequency_cm-1": 199, "symmetry": "Ag", "relative_intensity": null, "raman_active": true, "kinetic_energy": "S 52%, Co 41%"}, {"frequency_cm-1": 201, "symmetry": "B1u (∥ c)", "relative_intensity": 28, "raman_active": false, "kinetic_energy": "S 53%, O 27%, Co 16%"}, {"frequency_cm-1": 203, "symmetry": "B3u (∥ a)", "relative_intensity": 24, "raman_active": false, "kinetic_energy": "O 87%"}, {"frequency_cm-1": 209, "symmetry": "B3g", "relative_intensity": null, "raman_active": true, "kinetic_energy": "S 87%"}, {"frequency_cm-1": 238, "symmetry": "B3g", "relative_intensity": null, "raman_active": true, "kinetic_energy": "Co 90%"}, {"frequency_cm-1": 264, "symmetry": "B2u (∥ b)", "relative_intensity": 24, "raman_active": false, "kinetic_energy": "S 54%, Co 38%"}, {"frequency_cm-1": 291, "symmetry": "Ag", "relative_intensity": null, "raman_active": true, "kinetic_energy": "Co 53%, S 46%"}, {"frequency_cm-1": 291, "symmetry": "B2u (∥ b)", "relative_intensity": 8, "raman_active": false, "kinetic_energy": "O 84%, S 15%"}, {"frequency_cm-1": 313, "symmetry": "B3u (∥ a)", "relative_intensity": 25, "raman_active": false, "kinetic_energy": "S 70%, Co 29%"}, {"frequency_cm-1": 319, "symmetry": "B1g", "relative_intensity": null, "raman_active": true, "kinetic_energy": "S 72%, Co 27%"}, {"frequency_cm-1": 467, "symmetry": "B1u (∥ c)", "relative_intensity": 100, "raman_active": false, "kinetic_energy": "O 90%", "motion": "stretches Co–O"}, {"frequency_cm-1": 619, "symmetry": "B2u (∥ b)", "relative_intensity": 23, "raman_active": false, "kinetic_energy": "O 94%", "motion": "stretches Co–O"}]}, "ground_state": {"method": "r²SCAN", "program": "dft", "energy_above_hull_meV_per_atom": 15, "magnetic_order": "antiferromagnetic"}, "notes_on_the_results": {"notes": ["The Born charges, as means over directions and each element's atoms, are 2.84 for Ba, 1.93 for Co, −2.60 for O and −2.16 for S. A line's dipole needn't follow from the mean Born charges, since their principal values run from 1.51 to 2.52 for Co, from −4.10 to −1.79 for O and from −2.61 to −1.82 for S.", "The remaining notes are on the crystal's structure and ground state.", "Without a U, the gap in r²SCAN of a compound with moments on an open d shell can be several times too narrow."]}, "run_times": {"this_property": ["r²SCAN finite-difference Γ-point phonons with their ground state (16 atoms, 80 k-points, spin-polarised): 23 min on 16 vCPUs (AMD EPYC).", "r²SCAN single point with Berry-phase polarisation, 16 runs (16 atoms, 180 k-points, spin-polarised): 1.8 to 5.8 min each on 16 vCPUs (AMD EPYC), summing to 54 min.", "HSE06 single point (16 atoms, 24 k-points, spin-polarised): 30 s on 16 vCPUs (AMD EPYC).", "HSE06 DFPT permittivity and Born charges with their ground state (16 atoms, 24 k-points, spin-polarised): 24 min on 32 vCPUs (AMD EPYC).", "Together these used 34 vCPU-hours."]}}